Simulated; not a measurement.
{"formula": "Ca2CoScO6", "space_group": "P2_1/c", "property": "effective masses", "method": {"name": "r²SCAN+U without spin–orbit coupling or phonons, as the bare bands' conductivity masses, averaged over each edge's carriers at 300 K", "program": "The DFT code and BoltzTraP2 26.3.1"}, "notes": ["A carrier's mass is the harmonic mean over directions.", "The distance to the next band is the least at one k-point, among the states within 0.1 eV of the edge.", "The masses are averaged over magnetic domains.", "The moments are held in their order, which a real crystal may have lost at 300 K. Another order, even of nearly the same energy, can halve or double a heavy mass.", "These masses can depend strongly on the U, and with the same U two codes differed by a quarter in one of our tests. Real carriers in such a crystal may hop as small polarons, which are left out.", "The remaining notes are on the crystal's structure and ground state.", "In our tests on oxides, the gap in r²SCAN with a U missed measured ones by 0.5 eV on average, and was about as often too wide as too narrow.", "r²SCAN+U can choose the wrong magnetic order, or give one to a crystal that really has none."], "caution": "Some of these results are doubtful; see the notes after them.", "values": {"electron_mass_mₑ": 2.5, "electron_masses_by_direction_mₑ": {"along b": 1.9, "at 3° from the normal to the bc plane": 2.4, "at 3° from c": 3.6}, "electron_density_of_states_mass_mₑ": 2.1, "effective_density_of_conduction_states_at_300_K_per_cm3": 7.4e+19, "distance_to_the_next_conduction_band_of_its_spin_eV": 0.02, "hole_mass_mₑ": 8.5, "hole_masses_by_direction_mₑ": {"at 5° from the normal to the ab plane": 5.8, "at 5° from a": 10, "along b": 12}, "hole_density_of_states_mass_mₑ": 14, "effective_density_of_valence_states_at_300_K_per_cm3": 1.3e+21, "distance_to_the_next_valence_band_of_its_spin_eV": 0.0}, "structure": {"cell": {"a": 5.34, "b": 5.452, "c": 9.305, "beta": 124.66}, "sites": [["Ca", "4e", 0.2393, 0.0473, 0.75], ["Co", "2a", 0, 0, 0], ["Sc", "2d", 0.5, 0, 0.5], ["O", "4e", 0.1482, 0.222, 0.4586], ["O", "4e", 0.2379, 0.6946, 0.4601], ["O", "4e", 0.3148, 0.0207, 0.2371]], "relaxed_in": "r²SCAN+U (U = 2.3 eV on Co)", "starting_structure": "a calculated one from the Alexandria database"}, "ground_state": {"method": "r²SCAN+U", "program": "dft", "energy_above_hull_meV_per_atom": 99, "magnetic_order": "antiferromagnetic"}, "notes_on_the_results": {"notes": ["The gap of these bands, 0.79 eV, is well under HSE06's, 1.78, but HSE06 can overstate the gaps of such compounds, so either may be the nearer.", "The magnetic cell is twice as large as the crystal's primitive cell. That folds the bands, so the next band can be the same one, brought from another wavevector."], "on_the_method": {"known_error": "We have no test on magnets or on bands as narrow as its holes', whose masses depend strongly on the functional and the U, and whose real carriers often hop as small polarons."}}, "run_times": {"this_property": ["r²SCAN+U single point with band energies, 9 runs (40 atoms, 96 k-points, spin-polarised): from 63 s (bands at 1 k-point) to 4.0 min (bands at 287 k-points) on 16 vCPUs (AMD EPYC), summing to 22 min.", "BoltzTraP2, band interpolation and Boltzmann transport (40 atoms, 42 bands, 562 irreducible k-points): 55 s on 4 vCPUs (Intel Xeon).", "Together these used 6.0 vCPU-hours."]}}